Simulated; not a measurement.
{"formula": "Tl4CeY3Se8", "space_group": "R-3m", "property": "Bader charges", "method": {"name": "r²SCAN+rVV10, with Bader's analysis of the density", "program": "our DFT code", "known_error": "In our tests on over 100 crystals, our DFT code's and VASP's mean charges of an element differed by 0.01 e in the median, and by about 0.3 e at most, in perchlorates, where our DFT code's match a calculation with all the electrons."}, "notes": ["A Bader charge is not an oxidation state: in a salt it's usually smaller, and in an alloy it also counts how the atoms share the space.", "Our own script averages the atoms' charges, and gives any maximum of the density on a bond between two like atoms of a non-metal or metalloid to those atoms.", "The values leave out spin–orbit coupling.", "The remaining notes are on the crystal's structure and ground state.", "r²SCAN leaves the 4f electron of trivalent Ce at the Fermi level, which can make an insulator a metal. A partly filled 4f shell has several states in r²SCAN, and a calculation can end in one that is up to 0.1 eV per atom above the lowest.", "r²SCAN+rVV10 can choose the wrong magnetic order, or give one to a crystal that really has none."], "caution": "The crystal's structure or ground state is in some doubt; see the notes after the results.", "values": {"mean_charges_e": {"Tl": 0.57, "Ce": 1.78, "Y": 1.95, "Se": -1.24}, "mean_basin_volumes_Å3": {"Tl": 30.8, "Ce": 20.9, "Y": 15.4, "Se": 34.5}}, "structure": {"cell": {"a": 8.379, "c": 23.026}, "sites": [["Tl", "3a", 0, 0, 0], ["Tl", "9e", 0.5, 0, 0], ["Ce", "3b", 0, 0, 0.5], ["Y", "9d", 0.5, 0, 0.5], ["Se", "6c", 0, 0, 0.2352], ["Se", "18h", 0.1624, 0.8376, 0.0971]], "relaxed_in": "r²SCAN+rVV10", "starting_structure": "a calculated one from the Alexandria database"}, "ground_state": {"method": "r²SCAN+rVV10", "program": "our DFT code", "energy_above_hull_meV_per_atom": 4, "magnetic_order": "ferromagnetic", "kind_of_order_is_decided_in_this_method": false}, "notes_on_the_results": {"notes": ["The remaining notes are on the crystal's structure and ground state.", "The magnetic order is undecided, since the lowest states are too close to rank with confidence.", "The gap depends on the order: in r²SCAN+rVV10 and on the same k-points, another state, with opposed spins and no net moment, has a gap that is 0.06 eV wider.", "Beside the open 4f shell of trivalent Ce, the gap in r²SCAN+rVV10 usually opens at the 4f levels, and one of this size was typically a third of HSE06's in our tests."]}, "run_times": {"this_property": ["Our DFT code, r²SCAN+rVV10 single point with Bader charges (16 atoms, 128 k-points, spin-polarised): 86 s on 16 vCPUs (Intel Xeon)."]}}